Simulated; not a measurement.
{"reaction": "MoOCl4 + HF → MoOFCl3 + HCl", "what": "Exchange of Cl in tetrachlorooxomolybdenum with HF, in the gas", "about": "Each species is calculated as one uncharged molecule in vacuum, in its lowest form found, whatever its form in a real solid, liquid or vapour. Molecules are chosen to fill series, and some have never been made.", "series": ["Exchange of Cl in MoOCl4 with a co-reactant, in the gas"], "method": {"program": "The DFT code, in Gaussian basis sets, with all electrons and scalar relativity (X2C).", "structures": "Shapes, conformers and spins were searched with the learned potential OrbMol-v2. The lowest few of each spin were then relaxed in PBE0-D3(BJ), which also gave the harmonic vibrations. That used x2c-TZVPPall on C and H, and the energies' basis on other atoms.", "energies": "Single points on those structures, each with a search for lower electronic states, in x2c-TZVPPall (quadruple zeta from K on) with added diffuse functions, and with no counterpoise correction. Open shells are unrestricted, and so is a singlet where that lowers it. Each species has the spin that is lowest in ωB97M-V, which is the main method. ωB97M(2) is a double hybrid.", "CCSD(T)": "On restricted Hartree–Fock orbitals, in x2c-TZVPPall, plus MP2's change on going to x2c-QZVPPall with added diffuse functions. Hf to Hg instead have cc-pwCVTZ-PP and cc-pwCVQZ-PP, with core potentials. The valence is correlated, with any shells just under it, and the rest is frozen. It isn't extrapolated to a complete basis.", "thermal_terms": "An ideal gas at 1 bar, of rigid rotors with PBE0-D3(BJ)'s unscaled harmonic vibrations. The entropy of modes under about 100 cm⁻¹ is damped by Grimme's formula. Only one conformer counts, so entropies and free energies of floppy molecules are rough. All the methods share these terms, and the spin–orbit shift.", "charges_and_bond_orders": "Intrinsic charges and spin populations come from the DFT code's own form of intrinsic atomic orbitals, and bond orders are Wiberg–Mayer indices in similar orbitals.", "spin_orbit_coupling": "Its shift is that of self-consistent two-component PBE0, in a triple-zeta basis with spin–orbit core potentials on heavy atoms. A light degenerate radical has its first-order lowering instead, and a free F, Cl or Br atom has its hydride's shift plus that lowering (an atom's from the DFT code's built-in PBE atom)."}, "check_against_measurements": "This reaction counts as unchecked, as the check had too few cases like it. On 30 measured exchange enthalpies (nearly all the mean, per ligand, of replacing all of a centre's halides, methyls or hydrides with HF or water), ωB97M-V is off by a mean of 5 kJ/mol (11%), and passes the marks that were set beforehand.", "check_of_the_search": "Of 139 random reactions that were searched again, with 2.5 times the effort and other random starts, 0 of 263 species and 2 of 32 saddles came out over 4 kJ/mol lower. The largest fall in a barrier was 41 kJ/mol (13%). The reaction enthalpies moved by a mean of 0.1 kJ/mol (0.04%). That leaves out 1 whose repeat hadn't ended.", "products_less_reactants": {"enthalpy_at_298_K_kJ_per_mol": {"ωB97M-V": -17.0, "PBE0-D3(BJ)": -5.7, "r²SCAN-D4": -17.2, "ωB97M(2)": -10.6, "CCSD(T)": -4.9}, "agreement": "The 5 values agree on its sign. They span 12 kJ/mol, or 72% of ωB97M-V's.", "its_parts_kJ_per_mol": {"ωB97M-V electronic energy": -11.7, "spin–orbit shift": 0.1, "PBE0-D3(BJ) zero-point energy": -4.2, "heating to 298 K": -1.1}, "PBE0-D3(BJ)_entropy_at_298_K_J_per_mol_K": 13, "ωB97M-V_Gibbs_energy_at_1_bar_kJ_per_mol": {"298 K": -21, "500 K": -24, "700 K": -26}, "D3(BJ)_dispersion's_part_of_PBE0's_value_kJ_per_mol": 5.5}, "barrier": {"path": "One step, in the reactant's spin, in which one molecule of the co-reactant binds to the centre, and passes a hydrogen to the leaving ligand's donor atom. No other mechanism was searched, and one may be faster. Any complex of the two reactants isn't calculated here. Where a Lewis acid meets a base such as NH3 or H2O, the barrier from their complex can be higher by 100 kJ/mol or more.", "search": "It's the lowest found in 16 tries with the learned potential OrbMol-v2, refined in PBE0-D3(BJ). It was followed downhill to both sides in PBE0-D3(BJ) too.", "check_against_measurements": "This kind of step is unchecked, as the check had no such case. A check on 9 measured activation energies (of β-hydride elimination from alkyls of B, Al and Ga, and of the decay of SiH4, Si2H6 and GeH4) missed its marks, as only 5 gave a saddle in PBE0. With ωB97M-V added for such saddles, 9 of the same cases give one, and ωB97M-V is off by a mean of 10 kJ/mol (6.3%), and most on Si2H6, whose saddle lies under its products. Its changes between like molecules are 83% off, and too few are clear for a verdict.", "from_the_separate_reactants_to_the_saddle_without_tunnelling": {"enthalpy_at_298_K_kJ_per_mol": {"ωB97M-V": 23.8, "PBE0-D3(BJ)": 26.5, "r²SCAN-D4": 11.6, "ωB97M(2)": 22.0, "CCSD(T)": 28.3}, "agreement": "The 5 values agree on its sign. They span 17 kJ/mol, or 70% of ωB97M-V's.", "its_parts_kJ_per_mol": {"ωB97M-V electronic energy": 32.8, "spin–orbit shift": 0.1, "PBE0-D3(BJ) zero-point energy": -3.4, "heating to 298 K": -5.6}, "PBE0-D3(BJ)_entropy_at_298_K_J_per_mol_K": -141, "ωB97M-V_Gibbs_energy_at_1_bar_kJ_per_mol": {"298 K": 66, "500 K": 95, "700 K": 124}, "D3(BJ)_dispersion's_part_of_PBE0's_value_kJ_per_mol": -7.0}, "saddle_in_PBE0-D3(BJ)": {"imaginary_wavenumber_cm⁻¹": 514, "breaking": [{"bond": "F–H", "length_Å": 1.158, "order": 0.35}, {"bond": "Mo–Cl", "length_Å": 2.721, "order": 0.26}], "forming": [{"bond": "Cl–H", "length_Å": 1.542, "order": 0.5}, {"bond": "Mo–F", "length_Å": 2.11, "order": 0.31}], "moving_hydrogen's_intrinsic_charge_e": 0.34, "centre's_intrinsic_charge_e": 1.52, "atoms_Å": "Mo 0.000 0.000 0.000; O 0.260 -0.704 1.453; Cl -1.417 1.164 -2.010; Cl -0.668 -1.851 -1.118; Cl 2.003 0.075 -0.961; Cl 0.050 2.154 0.694; F -2.073 0.223 0.329; H -2.130 0.709 -0.721"}}, "rates": {"method": "Transition-state theory for this one path, with no tunnelling or recrossing, for a free precursor molecule in 100 Pa of the co-reactant. It's capped where the step or its reverse would outrun the collisions of hard spheres 5 Å across. Where the two bind by over about 90 kJ/mol, most of the precursor can be held as their complex, and reacts more slowly than this. It's the forward rate alone, in the high-pressure limit, so a small molecule at a reactor's pressure can be far slower, and a surface far faster. The rates aren't checked against measurements, and an error of 10 kJ/mol changes one 8-fold at 300 °C. The methods share their entropies, whose error can be tenfold too, and isn't in the spread.", "200 °C": {"log10_of_the_rate_per_s": {"ωB97M-V": -0.1, "PBE0-D3(BJ)": -0.4, "r²SCAN-D4": 1.3, "ωB97M(2)": 0.1, "CCSD(T)": -0.6}, "spread_across_methods_in_powers_of_ten": 1.8, "in_ωB97M-V": {"set_by": "the saddle", "ΔH_kJ_per_mol": 23, "log10_of_the_prefactor_of_exp(−ΔH/RT)_per_s": 2.5}}, "300 °C": {"log10_of_the_rate_per_s": {"ωB97M-V": 0.5, "PBE0-D3(BJ)": 0.2, "r²SCAN-D4": 1.6, "ωB97M(2)": 0.6, "CCSD(T)": 0.0}, "spread_across_methods_in_powers_of_ten": 1.5, "in_ωB97M-V": {"set_by": "the saddle", "ΔH_kJ_per_mol": 23, "log10_of_the_prefactor_of_exp(−ΔH/RT)_per_s": 2.5}}, "400 °C": {"log10_of_the_rate_per_s": {"ωB97M-V": 0.8, "PBE0-D3(BJ)": 0.6, "r²SCAN-D4": 1.8, "ωB97M(2)": 1.0, "CCSD(T)": 0.5}, "spread_across_methods_in_powers_of_ten": 1.3, "in_ωB97M-V": {"set_by": "the saddle", "ΔH_kJ_per_mol": 23, "log10_of_the_prefactor_of_exp(−ΔH/RT)_per_s": 2.6}}}, "species": [{"species": "MoOCl4", "name": "tetrachlorooxomolybdenum", "formula": "Cl4MoO", "spin": "singlet", "starts_relaxed": {"by the learned potential": 16, "by DFT, until clearly higher": 3}, "in_PBE0-D3(BJ)": {"bonds_to_the_centre": [{"ligand": "O", "count": 1, "distances_Å": {"Mo–O": 1.633}, "bond_order": 2.02, "relaxed_force_constant_N_per_m": 952, "ligand's_intrinsic_charge_e": -0.33}, {"ligand": "Cl", "count": 4, "distances_Å": {"Mo–Cl": 2.278}, "bond_order": 0.87, "relaxed_force_constant_N_per_m": 212, "ligand's_intrinsic_charge_e": -0.28}], "angles_degrees": {"Cl–Mo–Cl": [86, 87, 151], "Cl–Mo–O": [104]}, "centre's_charge_e": {"intrinsic": 1.46, "Bader": 2.42}, "dipole_moment_D": 0.14, "highest_filled_level_eV": -8.86, "orbital_gap_eV": 3.27, "zero_point_energy_kJ_per_mol": 23.4, "entropy_at_298_K_J_per_mol_K": 379, "strongest_harmonic_infrared_bands_[cm⁻¹,km/mol]": [[153, 33], [263, 2], [404, 6], [414, 396], [1096, 101]], "atoms_Å": "Mo 0.000 0.000 0.000; O -0.665 -0.714 1.310; Cl -1.781 0.538 -1.315; Cl 0.373 -1.719 -1.449; Cl 2.239 -0.049 0.415; Cl 0.089 2.211 0.545"}}, {"species": "HF", "name": "hydrogen fluoride", "formula": "HF", "smiles": "F", "spin": "singlet"}, {"species": "MoOFCl3", "name": "trichlorofluorooxomolybdenum", "formula": "Cl3FMoO", "spin": "singlet", "starts_relaxed": {"by the learned potential": 16, "by DFT, until clearly higher": 3}, "in_PBE0-D3(BJ)": {"bonds_to_the_centre": [{"ligand": "O", "count": 1, "distances_Å": {"Mo–O": 1.634}, "bond_order": 2.01, "relaxed_force_constant_N_per_m": 959, "ligand's_intrinsic_charge_e": -0.34}, {"ligand": "F", "count": 1, "distances_Å": {"Mo–F": 1.849}, "bond_order": 0.73, "relaxed_force_constant_N_per_m": 395, "ligand's_intrinsic_charge_e": -0.44}, {"ligand": "Cl", "count": 3, "distances_Å": {"Mo–Cl": 2.272}, "bond_order": 0.88, "relaxed_force_constant_N_per_m": 227, "ligand's_intrinsic_charge_e": -0.28}], "angles_degrees": {"Cl–Mo–Cl": [88, 148], "Cl–Mo–F": [85, 153], "Cl–Mo–O": [103, 106], "F–Mo–O": [105]}, "centre's_charge_e": {"intrinsic": 1.63, "Bader": 2.58}, "dipole_moment_D": 0.56, "highest_filled_level_eV": -9.21, "orbital_gap_eV": 3.77, "zero_point_energy_kJ_per_mol": 26.0, "entropy_at_298_K_J_per_mol_K": 380, "strongest_harmonic_infrared_bands_[cm⁻¹,km/mol]": [[342, 22], [418, 53], [427, 200], [667, 166], [1100, 112]], "atoms_Å": "Mo 0.000 0.000 0.000; O -0.702 -0.708 1.295; F -1.408 0.447 -1.111; Cl 0.372 -1.670 -1.495; Cl 2.207 -0.087 0.524; Cl 0.060 2.223 0.465"}}, {"species": "HCl", "name": "hydrogen chloride", "formula": "HCl", "smiles": "Cl", "spin": "singlet"}], "run_times": ["search over shapes, conformers and spins, with the learned potential OrbMol-v2, 4 runs (2 to 6 atoms): 9 to 22 s each on 4 vCPUs (AMD EPYC).", "PBE0-D3(BJ) relaxations and vibrations, in the DFT code, 4 runs (2 to 6 atoms): 4 to 486 s each on 4 vCPUs (AMD EPYC).", "single points in four functionals, with PBE0's charges and bond orders, in the DFT code, 5 runs (2 to 8 atoms): 8 to 118 s each on 4 vCPUs (AMD EPYC).", "PBE0 single points without and with spin–orbit coupling, in the DFT code, 5 runs (2 to 8 atoms): 3 to 15 s each on 4 vCPUs (AMD EPYC).", "CCSD(T) in a triple-zeta basis, and MP2 in a quadruple-zeta one, in the DFT code, 3 runs (6 to 8 atoms): 30 to 89 s each on 16 vCPUs (AMD EPYC).", "CCSD(T) in a triple-zeta basis, and MP2 in a quadruple-zeta one, in the DFT code, 2 runs (2 atoms): 3 s each on 4 vCPUs (AMD EPYC).", "search for the saddle point, with the learned potential OrbMol-v2 (8 atoms): 98 s on 4 vCPUs (Intel Xeon).", "PBE0-D3(BJ) saddle search and vibrations, in the DFT code (8 atoms): 583 s on 4 vCPUs (AMD EPYC)."]}